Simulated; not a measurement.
{"subject": "A step of wet etching: the Si–C bond of Si(OH)₃–CH₃, attacked in water by OH⁻, with 1 further water molecule", "context": "The cluster is a free molecule that stands for one site of a low-k organosilicate, with no lattice to hold it. The etchant is met in TMAH, KOH and ammonia baths. Clusters and etchants are crossed systematically, so this needn't be a workable etch, and one step's rate isn't a film's etch rate.", "cluster_smiles": "O[Si:1](O)(O)[CH3:2]", "etchant_smiles": "[OH-:3]", "numbered_atoms": "1 is the centre, 2 leaves it, and 3 or an atom like it attacks. Protons on N, O, S and halogens are free to move, so the names are of the starting forms.", "total_charge": -1, "method": {"search": "A learned potential (OrbMol-v2), with a correction for the solvent that we fitted to DFT, searched at random for the complexes, intermediates and saddles, with protons passing directly or by way of the other molecules. It kept only paths on which the named etchant breaks the named bond, though a water may bind the centre too, and which leave the cluster's other bonds whole. So an attack by another of the molecules, on another bond or on a capping group may be faster. Most of that search ran on a quicker network that we taught to copy the potential, which then refined the lowest. All structures are closed shells, so no path by way of radicals, or of the solid's own electrons and holes, was searched.", "structures_and_vibrations": "B3LYP-D4 in PySCF, in a C-PCM continuum of water with SMD's radii (but at least 2 Å for metals), then converged the lowest candidates, followed each saddle downhill to both its ends by relaxations in short steps, and gave the vibrations, by differences of its forces. Its basis is def2-SVP on H to F, and def2-TZVP on heavier atoms without the main groups' f functions, with diffuse functions on N, chalcogens and halogens. Every structure, vibration and energy here is from DFT or beyond. ", "energies": "Final energies are single points by PySCF, in the def2-TZVPD basis with density fitting, in SMD's continuum of water at 25 °C, with SMD18's radii for Br and I and at least 2 Å for each metal. Elements past Kr have def2's scalar-relativistic core potentials, and there is no other relativity, no spin–orbit coupling and no counterpoise correction. The second continuum is C-PCM, with 1.2 times the van der Waals radii (1.32 Å for H, and at least 2.4 Å for metals) and no surface tensions. The values in a vacuum are on the same structures. There most ions with two or more negative charges don't bind their last electrons, which only the basis holds in. CCSD(T) is a composite estimate of its basis limit in a vacuum, with ωB97M-V's solvation energy added: Hartree–Fock in quadruple zeta, MP2's correlation extrapolated from triple and quadruple zeta (both by PySCF), and Psi4's DLPNO-CCSD(T) less its local MP2 in triple zeta, with its normal cut-offs, but for a tight one on pairs and looser ones on triples. The bases are jun-cc-pV(n+d)Z for H, B to F and Al to Cl, cc-pwCVnZ for the d block, and aug-cc-pwCVnZ less its highest diffuse shell for the heavier p block, with core potentials from Cu on. The d block's outer cores and the heavier p block's d shells are correlated, and other cores are frozen. On 14 small reactions of ours, the local approximation was 0.014 eV (0.6% of their mean size) from canonical CCSD(T) on average, and at most 0.04 eV (3%), and bound every complex a little too weakly.", "charges_and_bond_orders": "Charges, Wiberg's bond orders (both in intrinsic atomic orbitals) and frontier levels are ωB97M-V's in SMD. Atoms are numbered by their lines in that point's own structure, and angles are in degrees.", "free_energies": "A free energy adds to each method's energy the zero-point and thermal terms of a rigid rotor and harmonic oscillator, with Grimme's free-rotor entropy for soft modes, at 1 mol/L. Each state is the lowest arrangement that was found for it, with no symmetry number or entropy of conformers, so values are for one bond. Changes of conformer and of hydrogen bonds, the moves of protons away from an intermediate's centre or within the reactants' and products' complexes, and a metal's uptake of water are all taken to be fast.", "barriers_and_rates": "The barrier is the largest rise in free energy along the path, from the separate reactants, their complex, or any intermediate that is reached before that rise's top. B3LYP-D4, with estimated thermal terms, judges which minima off the path are so reached. But where such a minimum seemed deep enough to raise the barrier, and its way in lay within about 30 kJ/mol of that top, ωB97M-V at 25 °C settles it for all methods. Every method's barrier is along the path that is lowest by ωB97M-V, which needn't be its own lowest. Rates are Eyring's, with no tunnelling or recrossing. The continuum is that of pure water at 25 °C at every temperature, which is a rough stand-in for a hot or concentrated bath, and its own entropy is counted in the energy. Bringing molecules together costs a gas's entropy here, so a barrier from the separate reactants probably grows too fast with temperature, by roughly 15 kJ/mol in 100 K, and these rates give no reliable activation energy."}, "known_errors": "These calculations missed their check against measurements, in every method. On 31 measured rates of molecules in water, ωB97M-V's barriers are 13 kJ/mol (17%) off on average, which is over a hundredfold in rate. It orders 49 of 53 clearly different pairs of molecules' rates rightly, but its differences are about as far off as the measured ones are large. Against 19 etch rates of Si, Ge and their compounds, each taken as one site's barrier, it's 27 kJ/mol (30%) off, and orders only 16 of 21 clear pairs rightly, so it doesn't predict selectivities. Its 22 activation energies are 30 kJ/mol (51%) too low on average. No molecule tested an oxidation, fluoride's attack on Si, or any bond of Si or Ge but Si–O, and nothing tested HfO₂, ZrO₂, a low-k film or any III–V compound but AlN. The continuum alone hydrates a small ion too weakly, so with few waters the separate reactants lie too high, by tens of kJ/mol where there are none, and the levels above them are too low. The barrier can still be much higher, with so little water to carry a proton or hydrate the group that leaves. Water's own path also runs in such a bath, so a barrier above water's doesn't mean that this etchant slows the step. In our own tests, three new searches in place of the one, with an earlier and less thorough way of following them up, moved 102 barriers by 4 kJ/mol (6%) on average, 13 of them by over 10, and by at most 26. Converging and vibrating the structures again in a triple-zeta basis on every atom moved 21 smaller cases' barriers by 1.2 kJ/mol (1.4%) on average, and by at most 4. The forces leave out the grid's response. Adding it, on a finer grid, moved 34 structures' free energies by 0.3 kJ/mol on average (0.4% of a typical barrier), and by at most 3.", "separate_reactants": {"about": "The zero of every level is the cluster alone at 1 mol/L, and the etchant together with its waters at 1 mol/L, each in the continuum.", "cluster": {"centre": "Si2", "centre's_charge": 1.86, "centre's_neighbours": [{"atoms": "Si2–C1", "group": "CH₃, which leaves", "length_ang": 1.842, "bond_order": 0.79, "charge": -0.95}, {"atoms": "Si2–O3", "group": "OH", "length_ang": 1.65, "bond_order": 0.74, "charge": -0.92, "hydrogen_bonds_accepted": 0, "angle_from_the_leaving_atom": 114}, {"atoms": "Si2–O4", "group": "OH", "length_ang": 1.65, "bond_order": 0.74, "charge": -0.92, "hydrogen_bonds_accepted": 0, "angle_from_the_leaving_atom": 114}, {"atoms": "Si2–O5", "group": "OH", "length_ang": 1.651, "bond_order": 0.75, "charge": -0.92, "hydrogen_bonds_accepted": 0, "angle_from_the_leaving_atom": 106}], "highest_filled_eV": -11.13, "lowest_empty_eV": 0.699}, "etchant_with_its_waters": {"molecules": "OH⁻ + H₂O", "highest_filled_eV": -9.357}}, "mechanism": "associative: the centre takes a new group, and the bond breaks afterwards", "lowest_path_found": [{"point": "the reactants' complex", "molecules": "SiCH₅O₃⁻ + 2 H₂O", "free_energy_at_25_C_kJ_per_mol": {"ωB97M-V": -14.9, "PBE0-D3(BJ)": -17.2, "r²SCAN-D4": -20.3, "LC-ωPBE-D3(BJ)": -10.7, "CCSD(T)": -17.1, "ωB97M-V in C-PCM": -26.2}, "energy_without_thermal_terms_by_ωB97M-V_kJ_per_mol": -72.2, "centre": "Si2", "centre's_charge": 1.78, "centre's_neighbours": [{"atoms": "Si2–C5", "group": "CH₃, which leaves", "length_ang": 1.865, "bond_order": 0.75, "charge": -0.95}, {"atoms": "Si2–O1", "group": "O", "length_ang": 1.59, "bond_order": 1.01, "charge": -1.15, "hydrogen_bonds_accepted": 1, "angle_from_the_leaving_atom": 115}, {"atoms": "Si2–O3", "group": "OH", "length_ang": 1.69, "bond_order": 0.65, "charge": -0.95, "hydrogen_bonds_accepted": 0, "angle_from_the_leaving_atom": 108}, {"atoms": "Si2–O4", "group": "OH", "length_ang": 1.673, "bond_order": 0.7, "charge": -0.96, "hydrogen_bonds_accepted": 0, "angle_from_the_leaving_atom": 104}]}, {"point": "saddle 1", "what": "Between the two ends of its descents, Si2–O6 forms and H8 moves from O6 to O1.", "unstable_mode_per_cm": "202i", "that_mode_mostly_changes": ["Si2–O6"], "free_energy_at_25_C_kJ_per_mol": {"ωB97M-V": 32.5, "PBE0-D3(BJ)": 35.5, "r²SCAN-D4": 29.6, "LC-ωPBE-D3(BJ)": 39.2, "CCSD(T)": 34.2, "ωB97M-V in C-PCM": 17.3}, "energy_without_thermal_terms_by_ωB97M-V_kJ_per_mol": -26.4, "centre": "Si2", "centre's_charge": 1.8, "centre's_neighbours": [{"atoms": "Si2–C5", "group": "CH₃, which leaves", "length_ang": 1.866, "bond_order": 0.77, "charge": -0.93}, {"atoms": "Si2–O1", "group": "OH", "length_ang": 1.677, "bond_order": 0.71, "charge": -0.94, "hydrogen_bonds_accepted": 0, "angle_from_the_leaving_atom": 120}, {"atoms": "Si2–O3", "group": "OH", "length_ang": 1.707, "bond_order": 0.65, "charge": -0.95, "hydrogen_bonds_accepted": 0, "angle_from_the_leaving_atom": 99}, {"atoms": "Si2–O4", "group": "OH", "length_ang": 1.667, "bond_order": 0.73, "charge": -0.94, "hydrogen_bonds_accepted": 0, "angle_from_the_leaving_atom": 118}, {"atoms": "Si2–O6", "group": "OH", "length_ang": 2.326, "bond_order": 0.23, "charge": -0.98, "hydrogen_bonds_accepted": 1, "angle_from_the_leaving_atom": 84}]}, {"point": "intermediate 1", "what": "an adduct", "molecules": "SiCH₇O₄⁻ + H₂O", "free_energy_at_25_C_kJ_per_mol": {"ωB97M-V": 10.1, "PBE0-D3(BJ)": 16.3, "r²SCAN-D4": 11.7, "LC-ωPBE-D3(BJ)": 15.7, "CCSD(T)": 8.1, "ωB97M-V in C-PCM": -0.9}, "energy_without_thermal_terms_by_ωB97M-V_kJ_per_mol": -48.7, "centre": "Si2", "centre's_charge": 1.78, "centre's_neighbours": [{"atoms": "Si2–C5", "group": "CH₃, which leaves", "length_ang": 1.889, "bond_order": 0.73, "charge": -0.93}, {"atoms": "Si2–O1", "group": "OH", "length_ang": 1.71, "bond_order": 0.67, "charge": -0.94, "hydrogen_bonds_accepted": 0, "angle_from_the_leaving_atom": 123}, {"atoms": "Si2–O3", "group": "OH", "length_ang": 1.794, "bond_order": 0.54, "charge": -0.99, "hydrogen_bonds_accepted": 0, "angle_from_the_leaving_atom": 94}, {"atoms": "Si2–O4", "group": "OH", "length_ang": 1.71, "bond_order": 0.67, "charge": -0.94, "hydrogen_bonds_accepted": 0, "angle_from_the_leaving_atom": 117}, {"atoms": "Si2–O6", "group": "OH", "length_ang": 1.822, "bond_order": 0.51, "charge": -0.92, "hydrogen_bonds_accepted": 1, "angle_from_the_leaving_atom": 90}], "imaginary_modes_counted_as_real_per_cm": ["28i"]}, {"point": "saddle 2", "what": "Between the two ends of its descents, Si2–C5 breaks, H14 moves from O6 to O7 and H15 moves from O7 to C5.", "unstable_mode_per_cm": "240i", "that_mode_mostly_changes": ["Si2–C5"], "free_energy_at_25_C_kJ_per_mol": {"ωB97M-V": 94.5, "PBE0-D3(BJ)": 100.3, "r²SCAN-D4": 92.3, "LC-ωPBE-D3(BJ)": 109.8, "CCSD(T)": 96.5, "ωB97M-V in C-PCM": 80.4}, "energy_without_thermal_terms_by_ωB97M-V_kJ_per_mol": 45.1, "centre": "Si2", "centre's_charge": 1.89, "centre's_neighbours": [{"atoms": "Si2–C5", "group": "CH₃, which leaves", "length_ang": 2.754, "bond_order": 0.19, "charge": -1.09}, {"atoms": "Si2–O1", "group": "OH", "length_ang": 1.669, "bond_order": 0.69, "charge": -0.94, "hydrogen_bonds_accepted": 0, "angle_from_the_leaving_atom": 177}, {"atoms": "Si2–O3", "group": "OH", "length_ang": 1.659, "bond_order": 0.72, "charge": -0.93, "hydrogen_bonds_accepted": 0, "angle_from_the_leaving_atom": 82}, {"atoms": "Si2–O4", "group": "OH", "length_ang": 1.657, "bond_order": 0.72, "charge": -0.92, "hydrogen_bonds_accepted": 0, "angle_from_the_leaving_atom": 78}, {"atoms": "Si2–O6", "group": "OH", "length_ang": 1.655, "bond_order": 0.72, "charge": -0.92, "hydrogen_bonds_accepted": 0, "angle_from_the_leaving_atom": 81}], "other_changing_bonds": [{"atoms": "C5–H15", "length_ang": 1.919, "bond_order": 0.12}]}, {"point": "the products' complex", "molecules": "SiH₃O₄⁻ + CH₄ + H₂O", "free_energy_at_25_C_kJ_per_mol": {"ωB97M-V": -114.4, "PBE0-D3(BJ)": -107.3, "r²SCAN-D4": -118.2, "LC-ωPBE-D3(BJ)": -107.9, "CCSD(T)": -118.1, "ωB97M-V in C-PCM": -120.1}, "energy_without_thermal_terms_by_ωB97M-V_kJ_per_mol": -157.5, "centre": "Si2", "centre's_charge": 1.87, "centre's_neighbours": [{"atoms": "Si2–C5", "group": "CH₄, which leaves", "length_ang": 3.885, "bond_order": 0, "charge": -0.67}, {"atoms": "Si2–O1", "group": "OH", "length_ang": 1.667, "bond_order": 0.68, "charge": -0.94, "hydrogen_bonds_accepted": 0}, {"atoms": "Si2–O3", "group": "OH", "length_ang": 1.663, "bond_order": 0.69, "charge": -0.94, "hydrogen_bonds_accepted": 0}, {"atoms": "Si2–O4", "group": "OH", "length_ang": 1.673, "bond_order": 0.68, "charge": -0.94, "hydrogen_bonds_accepted": 0}, {"atoms": "Si2–O6", "group": "O", "length_ang": 1.577, "bond_order": 1.04, "charge": -1.16, "hydrogen_bonds_accepted": 1}], "imaginary_modes_counted_as_real_per_cm": ["21i"]}], "barrier": {"at_25_C_kJ_per_mol": {"ωB97M-V": 109.5, "PBE0-D3(BJ)": 117.5, "r²SCAN-D4": 112.6, "LC-ωPBE-D3(BJ)": 120.5, "CCSD(T)": 113.5, "ωB97M-V in C-PCM": 106.6}, "range_over_the_methods_kJ_per_mol": 13.9, "that_range_as_percent_of_ωB97M-V's_barrier": 13, "by_ωB97M-V_it_runs": "from the reactants' complex to saddle 2", "its_parts_by_ωB97M-V_kJ_per_mol": {"energy_in_a_vacuum": 75.6, "the_continuum": 41.7, "zero_point_energy": -7.6, "thermal_enthalpy": 0.6, "minus_T_times_entropy": -0.8}, "the_same_rise_by_the_structures'_B3LYP-D4_kJ_per_mol": 149.2}, "rates": [{"celsius": 25, "barrier_by_ωB97M-V_kJ_per_mol": 109.5, "log10_of_the_rate_per_second_with_1_mol_per_L_of_etchant": {"ωB97M-V": -6.4, "PBE0-D3(BJ)": -7.8, "r²SCAN-D4": -6.9, "LC-ωPBE-D3(BJ)": -8.3, "CCSD(T)": -7.1, "ωB97M-V in C-PCM": -5.9}, "log10_of_the_dilute_rate_constant_from_the_separate_reactants_by_ωB97M-V_L_per_mol_s": -3.8}, {"celsius": 80, "barrier_by_ωB97M-V_kJ_per_mol": 109.3, "log10_of_the_rate_per_second_with_1_mol_per_L_of_etchant": {"ωB97M-V": -3.3, "PBE0-D3(BJ)": -4.5, "r²SCAN-D4": -3.8, "LC-ωPBE-D3(BJ)": -4.9, "CCSD(T)": -3.9, "ωB97M-V in C-PCM": -2.9}}], "net_reaction": {"about": "That bond's reaction with the neutral reagent, between separate molecules in the continuum with no explicit water, each at 1 mol/L but for water, which is pure. Against eight measured equilibria, ωB97M-V's net reactions are 28 kJ/mol (109%) too favourable for the four in which HF replaces a borate's OH, and 6 (47%) off on average for the rest.", "smiles": "C[Si](O)(O)O + O >> C + O[Si](O)(O)O", "free_energy_at_25_C_kJ_per_mol": {"ωB97M-V": -99.2, "PBE0-D3(BJ)": -93.7, "r²SCAN-D4": -103.7, "LC-ωPBE-D3(BJ)": -94.5, "CCSD(T)": -100.1, "ωB97M-V in C-PCM": -107.6}, "energy_without_thermal_terms_by_ωB97M-V_kJ_per_mol": -90.0}, "starts_in_the_search": 8111, "doubts": ["Some of these results are doubtful; see the notes after them."], "series": ["Si–CH₃, with OH or F on the centre, in which what changes is the number of F groups on the centre", "Si–CH₃, with OH or OSiH₃ on the centre, in which what changes is the number of OSiH₃ groups on the centre", "Si–CH₃, with OH or CH₃ on the centre, in which what changes is the number of CH₃ groups on the centre", "Si(OH)₃ bound to an organic group, in which what changes is the group that leaves", "Si(OH)₃ bound to a bridging C, in which what changes is the group that leaves", "Si(OH)₃–CH₃ with each etchant"], "structures_ang": {"the separate cluster": ["C -1.303 -0.130 0.599", "Si 0.368 -0.042 -0.171", "O 1.531 -0.867 0.659", "O 0.465 -0.794 -1.636", "O 0.737 1.563 -0.290", "H -1.301 0.343 1.595", "H -1.620 -1.178 0.714", "H -2.048 0.391 -0.025", "H 1.711 -0.606 1.575", "H -0.128 -0.497 -2.342", "H 1.587 1.818 -0.679"], "the reactants' complex": ["O -0.240 1.468 0.029", "Si -0.938 0.039 0.037", "O -1.264 -0.363 1.647", "O 0.010 -1.196 -0.576", "C -2.530 -0.079 -0.927", "O 2.302 1.648 0.258", "O 2.655 -1.033 0.290", "H 1.277 1.598 0.146", "H -1.627 -1.250 1.789", "H 0.943 -1.216 -0.258", "H -3.264 0.656 -0.560", "H -2.982 -1.081 -0.838", "H -2.359 0.120 -1.998", "H 2.635 2.031 -0.568", "H 2.758 -1.303 1.215", "H 2.624 -0.039 0.313"], "saddle 1": ["O -0.166 -1.465 1.442", "Si 0.618 -0.183 0.698", "O 2.059 -0.256 1.609", "O 1.281 -0.506 -0.796", "C 0.121 1.573 1.086", "O -1.412 -0.270 -0.433", "O -0.693 -0.425 -2.845", "H -1.036 -1.525 1.004", "H 2.508 -1.114 1.588", "H 0.670 -0.521 -1.561", "H -0.090 2.138 0.164", "H -0.792 1.594 1.702", "H 0.917 2.098 1.639", "H -1.935 0.518 -0.232", "H -1.109 -0.352 -1.894", "H -0.940 -1.303 -3.169"], "intermediate 1": ["O -0.518 2.176 0.647", "Si 0.300 0.716 0.301", "O 1.828 1.654 0.364", "O 0.863 -0.271 1.580", "C 0.591 0.092 -1.459", "O -1.330 -0.097 0.336", "O -1.446 -2.761 0.249", "H 0.108 2.906 0.763", "H 2.607 1.101 0.219", "H 0.221 -0.957 1.812", "H 0.000 -0.804 -1.705", "H 0.302 0.882 -2.174", "H 1.654 -0.130 -1.644", "H -1.899 0.237 1.045", "H -1.416 -1.761 0.263", "H -1.864 -2.984 -0.596"], "saddle 2": ["O 1.003 -1.251 2.419", "Si 0.230 -0.633 1.075", "O 0.373 0.997 1.343", "O -1.296 -1.246 1.272", "C -1.057 0.261 -1.190", "O 1.190 -1.355 -0.063", "O 1.513 1.532 -1.709", "H 0.667 -0.956 3.277", "H -0.055 1.467 0.606", "H -1.915 -0.984 0.573", "H -1.900 0.735 -0.643", "H -1.416 -0.750 -1.475", "H -1.014 0.814 -2.152", "H 0.860 -1.083 -0.938", "H 0.681 1.043 -1.419", "H 2.136 1.410 -0.978"], "the products' complex": ["O 2.257 -0.485 0.214", "Si 1.287 -0.075 -1.079", "O 2.480 0.184 -2.209", "O 0.652 1.445 -0.788", "C -0.865 0.065 2.152", "O 0.172 -1.129 -1.443", "O -2.344 -0.427 -1.240", "H 1.786 -0.769 1.010", "H 2.178 0.458 -3.086", "H -2.493 -0.289 -0.294", "H -0.867 -0.906 1.637", "H 0.171 0.363 2.368", "H -1.430 -0.014 3.092", "H -0.282 1.454 -0.531", "H -1.371 -0.696 -1.307", "H -1.332 0.822 1.504"]}, "notes_on_the_results": {"doubts": ["The structures' own method gives a barrier 40 kJ/mol higher, so ωB97M-V's own saddle may lie elsewhere."]}, "run_times": ["search by a learned potential (OrbMol-v2) plus a model of solvation, 2 runs (11 to 16 atoms): 84 to 1,350 s each on 16 vCPUs (AMD EPYC, Intel Xeon).", "convergence of saddles, with the descents to their ends, by B3LYP-D4 in C-PCM water, in PySCF, 2 runs (16 atoms): 351 to 460 s each on 4 vCPUs (AMD EPYC).", "relaxation of the lowest candidates by B3LYP-D4 in C-PCM water, in PySCF, 8 runs (3 to 16 atoms): 17 to 335 s each on 4 vCPUs (AMD EPYC, Intel Xeon).", "vibrations by B3LYP-D4 in C-PCM water, in PySCF, 5 runs (16 atoms): 103 to 163 s each on 16 vCPUs (AMD EPYC, Intel Xeon).", "vibrations by B3LYP-D4 in C-PCM water, in PySCF, 5 runs (3 to 11 atoms): 7 to 157 s each on 4 vCPUs (AMD EPYC).", "search by a learned potential (OrbMol-v2) plus a model of solvation, 4 runs (3 to 9 atoms): 10 to 234 s each on 4 vCPUs (AMD EPYC).", "def2-TZVPD single points in PySCF, in four functionals in SMD water, and in ωB97M-V also in C-PCM and a vacuum, 10 runs (3 to 16 atoms): 18 to 372 s each on 4 vCPUs (AMD EPYC, Intel Xeon)."]}